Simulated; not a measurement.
{"formula": "BaLa3Al2", "space_group": "Pmc2_1", "property": "electric field gradients and quadrupole couplings", "method": {"name": "r²SCAN", "program": "dft", "known_error": "In our tests on 74 crystals, 83 quadrupole couplings of various elements lay typically 10% from the measured ones, and within 25% four times in five, though small ones can be far off."}, "notes": ["The gradients are for atoms at rest. Vzz is the tensor's principal value of largest size. A coupling is the size of eQVzz/h, for the isotope's tabulated quadrupole moment Q (Stone, IAEA, INDC(NDS)-0833, 2021). A site's number counts its element's sites in the structure's order."], "caution": "Some of these results are doubtful; see the notes after them.", "structure": {"cell": {"a": 5.528, "b": 10.014, "c": 7.054}, "sites": [["Ba", "2a", 0, 0.0486, 0], ["La", "2a", 0, 0.3343, 0.2879], ["La", "2b", 0.5, 0.1731, 0.7167], ["La", "2b", 0.5, 0.4546, -0.002], ["Al", "2a", 0, 0.35, 0.7698], ["Al", "2b", 0.5, 0.1669, 0.2415]], "relaxed_in": "r²SCAN", "starting_structure": "a guess, made by putting other elements into a known structure and scaling its cell"}, "values": {"sites": {"Ba": {"Vzz_1e21_V_per_m2": 12.9, "asymmetry": 0.21, "isotope": "137Ba", "quadrupole_coupling_size_MHz": 73.5, "highest_NQR_line_MHz": 37.0}, "La1": {"Vzz_1e21_V_per_m2": -6.24, "asymmetry": 0.41, "isotope": "139La", "quadrupole_coupling_size_MHz": 31.1, "highest_NQR_line_MHz": 6.54}, "La2": {"Vzz_1e21_V_per_m2": -7.71, "asymmetry": 0.2, "isotope": "139La", "quadrupole_coupling_size_MHz": 38.4, "highest_NQR_line_MHz": 8.2}, "La3": {"Vzz_1e21_V_per_m2": 7.22, "asymmetry": 0.76, "isotope": "139La", "quadrupole_coupling_size_MHz": 36.0, "highest_NQR_line_MHz": 7.22}, "Al1": {"Vzz_1e21_V_per_m2": 0.86, "asymmetry": 0.39, "Vzz_axis": "at 75° to its shortest bond (to La)", "isotope": "27Al", "quadrupole_coupling_size_MHz": 3.04, "highest_NQR_line_MHz": 0.888}, "Al2": {"Vzz_1e21_V_per_m2": 0.69, "asymmetry": 0.41, "Vzz_axis": "at 68° to its shortest bond (to La)", "isotope": "27Al", "quadrupole_coupling_size_MHz": 2.44, "highest_NQR_line_MHz": 0.711}}}, "ground_state": {"method": "r²SCAN", "program": "dft", "energy_above_hull_meV_per_atom": 94, "magnetic_order": "none"}, "notes_on_the_results": {"notes": ["By Löwdin's projections, Al1's p orbital along the axis of Vzz holds 0.76 electrons, and the two across it 0.79 each on average; Al2's p orbital along the axis of Vzz holds 0.76 electrons, and the two across it 0.78 each on average. These counts move charge from anions to cations, so they compare only between sites with like neighbours, and to about 0.03 electron. In our tests an imbalance of under 0.2 electron followed the gradient poorly.", "At Ba, La1, La2 and La3, a coarser mesh of k-points may change the gradient by up to a quarter, or by 0.04 × 10²¹ V/m² where it is small."]}, "run_times": {"this_property": ["r²SCAN single point with electric field gradients, 2 runs (12 atoms): 19 s (240 k-points) and 34 s (490 k-points) on 16 vCPUs (AMD EPYC).", "r²SCAN single point (12 atoms, 240 k-points): 23 s on 16 vCPUs (AMD EPYC).", "Together these used 20 vCPU-minutes."]}}